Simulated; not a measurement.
{"formula": "Y2PdPt3Si4", "space_group": "P-4m2", "property": "relaxed structure and formation energy", "method": {"name": "r²SCAN", "program": "dft", "known_error": "On alloys and other crystals with few anions or none in our tests, it missed measured formation enthalpies by 0.05 eV per atom and volumes by 1.5% on average. Its competing phases and elements may have used any of our builds. Put on one zero, their energies agreed within 0.13 meV per atom in nine of ten, but about one magnetic run in fifty ended in another state."}, "notes": ["A learned potential took the relaxation's first steps, and DFT finished it. No distortion of lower symmetry was looked for, except any that an order of spins or orbitals brings, so the crystal may be unstable against one.", "The values with spin–orbit coupling rest on a further run, with no atom moved. All the others leave it out.", "The hull is built from a list of measured and predicted phases of these elements, in the same method. Most of those were relaxed by a learned potential and then loosely by DFT, which in a few left the potential's cell as it was.", "In our tests the cohesive energies of 22 transition metals missed by 0.4 eV per atom on average, and a compound carries its elements' errors in proportion.", "The states at the Fermi level are averaged over about 0.1 eV.", "A label such as Pt1 counts that element's sites, in the structure's order.", "The formation energy is relative to hcp Y (ferromagnetic in r²SCAN, unlike the real metal; the moments lower that metal by about 40 meV per Y atom), fcc Pd (ferromagnetic in r²SCAN, unlike the real metal; the moments lower that metal by about 10 meV per Pd atom), fcc Pt and diamond Si.", "Our list of phases has no other structure of this formula, so none was compared."], "values": {"formation_energy_eV_per_atom": -1.137, "energy_above_hull_meV_per_atom": 0, "cohesive_energy_eV_per_atom": 5.94, "band_gap_eV": 0.0, "states_at_fermi_level_per_eV_per_atom": 0.43, "unenhanced_sommerfeld_coefficient_mJ_per_K2_per_mol_of_atoms": 1.02, "density_g_per_cm3": 9.51, "volume_Å3_per_atom": 17.14, "magnetic_order": "none", "formation_energy_with_spin_orbit_eV_per_atom": -1.132, "band_gap_with_spin_orbit_eV": 0.0, "states_at_fermi_level_with_spin_orbit_per_eV_per_atom": 0.43, "dimensions_of_bonding": 3, "is_polar": false, "nearest_neighbours_Å": {"Pt–Si": 2.39, "Pd–Si": 2.46, "Y–Si": 3.17}, "neighbours": {"Y": "8 Si (4 at 3.17 and 4 at 3.21 Å), 6 Pt (4 at 3.19 and 2 at 3.25 Å) and 2 Pd at 3.25 Å [1 more Si at 3.80 Å]", "Pd": "4 Si at 2.46 Å, 4 Pt at 2.95 Å and 4 Y at 3.25 Å", "Pt1": "4 Si at 2.46 Å, 4 Pd at 2.95 Å and 4 Y at 3.25 Å", "Pt2": "5 Si (1 at 2.39 and 4 at 2.42 Å) and 4 Y at 3.19 Å", "Si1 and Si2": "4 Pt at 2.42 Å, 4 Si at 2.95 Å and 4 Y at 3.21 Å", "Si3": "3 Pt (1 at 2.39 and 2 at 2.46 Å), 2 Pd at 2.46 Å and 4 Y at 3.17 Å [1 more Y at 3.80 Å]"}, "shortest_distances_of_other_pairs_Å": {"Pt–Pt": 3.84}, "lowest_mixture_of_other_formulas": [{"formula": "YPt2Si2", "space_group": "P4/nmm", "share_of_atoms": 0.5, "formation_energy_eV_per_atom": -1.167, "structure_is_from": "the Materials Project"}, {"formula": "YPdPtSi2", "space_group": "P4/nmm", "share_of_atoms": 0.5, "formation_energy_eV_per_atom": -1.087, "structure_is_by_analogy": true}], "energy_above_that_mixture_meV_per_atom": -10}, "structure": {"cell": {"a": 4.168, "c": 9.862}, "sites": [["Y", "2g", 0, 0.5, 0.2526], ["Pd", "1a", 0, 0, 0], ["Pt", "1b", 0.5, 0.5, 0], ["Pt", "2g", 0, 0.5, 0.6244], ["Si", "1c", 0.5, 0.5, 0.5], ["Si", "1d", 0, 0, 0.5], ["Si", "2g", 0, 0.5, 0.8669]], "relaxed_in": "r²SCAN", "before_relaxation": {"source": "a calculated one from the Alexandria database", "space_group": "P-4m2", "cell": {"a": 4.203, "c": 9.859}, "sites": [["Y", "2g", 0, 0.5, 0.2526], ["Pd", "1a", 0, 0, 0], ["Pt", "1b", 0.5, 0.5, 0], ["Pt", "2g", 0, 0.5, 0.6239], ["Si", "1c", 0.5, 0.5, 0.5], ["Si", "1d", 0, 0, 0.5], ["Si", "2g", 0, 0.5, 0.8669]]}}, "notes_on_the_results": {"notes": ["The relaxed crystal is itself among the listed phases, one from Alexandria.", "No lower state came from starting with parallel spins."]}, "run_times": {"relaxation_and_ground_state": ["The learned potential PET-MAD, first guess at the structure, which DFT may not use (10 atoms): 16 s on 4 vCPUs (AMD EPYC).", "r²SCAN single point, 5 runs (10 atoms): from 13 s (196 k-points, light settings) to 21 s (576 k-points) on 4 vCPUs (AMD EPYC), summing to 80 s.", "r²SCAN relaxation (10 atoms, 256 k-points, 5 steps): 12 s on 16 vCPUs (AMD EPYC).", "r²SCAN single point with band energies (10 atoms, 256 k-points, bands at 144 k-points): 12 s on 16 vCPUs (AMD EPYC).", "r²SCAN single point with density of states (10 atoms, 147 k-points, 1,176-point k-mesh for the density of states): 25 s on 4 vCPUs (AMD EPYC).", "r²SCAN+SOC single point with density of states (10 atoms, 147 k-points, 1,176-point k-mesh for the density of states): 33 s on 16 vCPUs (AMD EPYC).", "Together these used 23 vCPU-minutes."]}}